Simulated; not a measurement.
{"formula": "AgAsO2", "space_group": "C2", "property": "band gap under pressure", "method": {"name": "r²SCAN, from cells of slightly less and more volume with the shape and atoms relaxed, at 0 K", "program": "dft", "known_error": "In our tests of r²SCAN on nine mostly stiff crystals without moments, the gap's dE/d ln V was on average 1.0 eV from the measured one and its dE/dP 7 meV per GPa, though a soft crystal's error per GPa can be many times that."}, "notes": ["The remaining notes are on the crystal's structure and ground state.", "r²SCAN puts Cu's and Ag's filled d levels too high, so such a compound's gap is typically 0.8 to 1.5 eV too narrow, and can close."], "caution": "Some of these results are doubtful; see the notes after them.", "structure": {"cell": {"a": 9.373, "b": 4.515, "c": 6.743, "beta": 110.75}, "sites": [["Ag", "4c", 0.1142, 0, 0.3272], ["As", "4c", 0.1657, 0.9406, 0.8324], ["O", "4c", 0.2131, 0.5579, 0.9033], ["O", "4c", 0.2255, 0.4964, 0.3197]], "relaxed_in": "r²SCAN", "starting_structure": "a calculated one from the Materials Project"}, "values": {"gap_slope_with_pressure_meV_per_GPa": null, "gap_slope_with_log_volume_eV": null, "least_direct_gap_slope_with_log_volume_eV": null, "hydrostatic_bulk_modulus_GPa": 47.3}, "ground_state": {"method": "r²SCAN", "program": "dft", "energy_above_hull_meV_per_atom": 53, "band_gap_eV": 2.76, "magnetic_order": "none"}, "notes_on_the_results": {"notes": ["With 2% less and more volume (steps of 0.02 in ln V), and the shape and atoms relaxed, the pressure changes by +0.99 and −0.91 GPa, which is a bulk modulus of 47.3 GPa. Each 1% of volume changes a by 0.33%, b by 0.37% and c by 0.43%, and the angles too.", "The r²SCAN gap changes by −66 meV when squeezed and by +50 meV when stretched. Those make no single slope. The squeezed side alone gives a dE/d ln V of 3.31 eV and the stretched side 2.52, and neither counts as a result.", "The least direct gap changes by +4 meV when squeezed and by −18 meV when stretched. Those make no single slope. The squeezed side alone gives a dE/d ln V of −0.18 eV and the stretched side −0.88, and neither counts as a result."]}, "run_times": {"this_property": ["r²SCAN relaxation in a fixed cell (8 atoms, 288 k-points, 2 steps): 7 s on 16 vCPUs (AMD EPYC).", "r²SCAN relaxation in a fixed cell, 4 runs (8 atoms, 288 k-points): from 39 s (5 steps) to 2.0 min (6 steps) on 4 vCPUs, summing to 4.5 min.", "r²SCAN relaxation in a fixed cell, 4 runs (8 atoms, 288 k-points): from 10 s (2 steps) to 14 s (4 steps) on 16 vCPUs (AMD EPYC), summing to 47 s.", "r²SCAN single point with band energies, 3 runs (8 atoms, 72 k-points): from 15 s to 19 s (both of those: bands at 82 k-points) on 4 vCPUs (AMD EPYC), summing to 52 s.", "Together these used 36 vCPU-minutes."]}}